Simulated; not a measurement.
{"material": "amorphous Si₆₉Ca₃₁ oxide", "family": "silicate glasses and oxynitrides", "design": {"base": "Si", "second": "Ca", "second_percent": 31, "third": null, "third_percent": 0, "fourth": null, "fourth_percent": 0, "nitrogen": 0}, "nominal_atomic_percent": {"Ca": 11.52, "O": 62.83, "Si": 25.65}, "method": "One cell of this glass, which learned potentials quenched from the melt and DFT then relaxed. One cell's values scatter about the glass's. Springs kept the hot anions from pairing. So fast a quench leaves more disorder than a real glass has, and the composition may really crystallise or unmix. VASP then calculated the cells in r²SCAN+rVV10 at one k-point, without spin. A cell counts as relaxed if no force is over 0.15 eV/Å. A learned potential proposes how the ions follow a strain or a field, and directions in which it slides are pinned. That can leave one cell's modulus a fifth too high. The moduli are Voigt's averages, an upper bound. Neighbours are counted within 1.32 times the cation's usual distance to its three nearest anions, and their means are over the cations. The mean bond length averages each kind of bond's median. The formation energy is from the elements' crystals and molecules, whose runs had their own cutoff and k-meshes, with no correction. The electrons' responses are plain r²SCAN's. The spectrum is of independent electrons on a finer mesh, with the empty bands raised by HSE06's shift. Tauc's line is fitted where α is 30,000 to 200,000 per cm, and no gap is given where it ends well below the cells' lowest transitions. The index is at 633 nm, from ε∞ in a finite field, with that spectrum's dispersion.", "check_against_measurements": {"summary": "Against measurements on dense films and bulk glasses of oxides and oxynitrides, this method's mean error, and its root-mean-square error in a change, were: density 1% low and 5% (45 cases); Young's modulus 18% low and 21% (29 cases); index 1% high and 3% (34 cases); dielectric constant κ 3% low and 37% (76 cases); Tauc gap 13% low and 23% (31 cases, and 1 with no value). Over amorphous materials of all sorts, they were 1% high and 2% for 50 bond lengths, and 1% high and 13% for 53 coordination numbers. No formation energy or thermal conductivity was compared.", "properties": {"density": {"bar": "met", "least_change_taken_as_resolved": "12%"}, "Young's modulus": {"bar": "missed, with an error in a change of 21% (23% among films), against a bar of 11% and 64% for predicting no change", "least_change_taken_as_resolved": "26%"}, "refractive index": {"bar": "missed, with an error in a change of 4.1% among films, against a bar of 3.5% and 19% for predicting no change", "least_change_taken_as_resolved": "7%"}, "dielectric constant κ": {"bar": "missed, with an error in a change of 37% (45% among films), against a bar of 15% and 90% for predicting no change", "least_change_taken_as_resolved": "45%"}, "Tauc gap": {"bar": "missed, with an error in a change of 23%, against a bar of 9% and 39% for predicting no change", "least_change_taken_as_resolved": "26%"}, "mean bond length": {"bar": "missed, with an error in a change of 2.7% among films, against a bar of 2% and 22% for predicting no change", "least_change_taken_as_resolved": "4%"}, "mean coordination number": {"bar": "missed, with an error in a change of 13% (15% among films), against a bar of 10% and 69% for predicting no change", "least_change_taken_as_resolved": "17%"}}}, "atoms_in_the_cell": {"Ca": 12, "O": 64, "Si": 26}, "density_g_per_cm3": 2.633, "youngs_modulus_gpa": 64.951, "mean_coordination": 4.632, "mean_bond_length_angstrom": 1.935, "formation_energy_ev_per_atom": -3.11, "bulk_modulus_gpa": 44.065, "shear_modulus_gpa": 25.891, "failures": [], "structure_from_the_learned_potential": {"cubic_cell_side_angstrom": 11.265, "positions_angstrom": {"Ca": [[4.565, 5.186, 10.091], [0.847, 0.917, 0.586], [7.023, 3.551, 3.788], [3.993, 7.031, 2.686], [0.68, 8.715, 2.296], [10.613, 2.438, 4.444], [10.034, 7.276, 8.523], [4.148, 9.174, 5.624], [1.211, 5.029, 0.834], [0.757, 10.433, 6.946], [6.427, 6.684, 5.355], [9.544, 9.439, 11.15]], "O": [[1.282, 7.295, 4.808], [5.863, 8.594, 4.142], [9.786, 2.586, 9.73], [2.446, 4.929, 10.164], [5.775, 3.951, 0.733], [2.089, 6.523, 7.187], [9.737, 7.219, 11.088], [5.714, 8.807, 9.711], [8.962, 9.186, 8.898], [8.282, 9.65, 4.457], [0.685, 9.582, 11.26], [2.683, 9.118, 7.397], [9.989, 6.068, 2.272], [5.204, 2.26, 10.082], [8.811, 5.178, 9.322], [0.258, 4.588, 3.782], [8.197, 2.237, 2.495], [10.565, 11.204, 8.273], [2.987, 9.047, 3.23], [9.532, 0.789, 0.554], [10.076, 4.626, 0.207], [5.099, 6.411, 0.694], [7.07, 3.964, 7.992], [3.94, 0.086, 2.179], [2.9, 0.06, 4.537], [3.979, 7.158, 8.798], [2.598, 4.995, 2.607], [9.699, 0.311, 3.36], [9.674, 9.274, 2.11], [6.015, 4.464, 5.6], [6.481, 10.956, 3.046], [2.319, 4.822, 5.284], [1.359, 10.945, 2.375], [1.466, 7.821, 9.41], [1.964, 2.632, 3.854], [4.377, 11.049, 10.267], [3.34, 1.329, 8.489], [6.564, 2.015, 6.268], [4.62, 3.48, 7.668], [0.773, 1.139, 5.657], [1.955, 3.417, 7.982], [10.864, 9.288, 4.399], [3.281, 2.1, 5.999], [8.165, 11.223, 7.109], [8.332, 0.28, 9.665], [6.366, 6.308, 8.975], [10.056, 6.732, 4.746], [5.734, 8.145, 7.047], [5.754, 0.409, 8.121], [1.619, 7.258, 0.829], [7.737, 5.73, 0.858], [5.618, 9.817, 0.854], [10.907, 2.21, 2.177], [8.193, 6.354, 7.077], [6.096, 10.764, 5.6], [7.652, 2.52, 10.949], [9.067, 4.315, 4.288], [1.214, 2.745, 10.617], [0.038, 4.647, 9.146], [5.891, 1.269, 1.13], [11.016, 8.305, 6.792], [6.12, 5.494, 2.962], [3.321, 8.868, 11.019], [3.866, 6.945, 5.113]], "Si": [[1.472, 3.848, 9.485], [10.086, 5.418, 3.779], [6.212, 5.482, 1.366], [5.482, 11.136, 1.802], [9.957, 4.186, 9.903], [7.617, 5.474, 8.239], [1.887, 4.279, 3.826], [9.07, 10.709, 8.402], [6.7, 9.929, 4.284], [6.129, 2.49, 0.146], [11.074, 7.874, 5.28], [6.042, 3.488, 6.829], [2.545, 7.726, 8.18], [6.676, 0.459, 6.792], [5.528, 7.693, 8.535], [2.184, 1.465, 4.999], [9.584, 9.955, 3.536], [9.321, 6.013, 0.767], [8.831, 1.537, 10.505], [2.452, 6.409, 5.61], [1.738, 8.392, 10.942], [4.712, 0.94, 9.233], [2.762, 10.617, 3.031], [9.501, 1.454, 2.119], [3.248, 2.623, 7.505], [4.747, 9.552, 10.763]]}}, "structure_relaxed_by_dft": {"cubic_cell_side_angstrom": 11.212, "positions_angstrom": {"Ca": [[4.56, 5.175, 10.032], [0.845, 0.91, 0.558], [6.955, 3.546, 3.726], [4.011, 7.003, 2.683], [0.671, 8.635, 2.295], [10.529, 2.441, 4.425], [10.009, 7.227, 8.505], [4.111, 9.124, 5.575], [1.218, 4.968, 0.841], [0.771, 10.408, 6.981], [6.458, 6.666, 5.303], [9.511, 9.401, 11.101]], "O": [[1.283, 7.244, 4.789], [5.828, 8.551, 4.08], [9.749, 2.558, 9.65], [2.445, 4.951, 10.096], [5.762, 3.96, 0.748], [2.078, 6.465, 7.16], [9.751, 7.187, 11.014], [5.698, 8.793, 9.655], [8.868, 9.105, 8.865], [8.255, 9.594, 4.472], [0.677, 9.528, 11.208], [2.677, 9.072, 7.359], [9.987, 6.073, 2.258], [5.161, 2.273, 10.038], [8.752, 5.147, 9.311], [0.262, 4.568, 3.769], [8.15, 2.235, 2.456], [10.494, 11.126, 8.317], [2.96, 8.98, 3.21], [9.482, 0.773, 0.538], [10.042, 4.586, 0.218], [5.09, 6.422, 0.662], [7.044, 3.937, 7.951], [3.939, 0.099, 2.241], [2.822, 0.004, 4.553], [3.977, 7.127, 8.746], [2.622, 4.936, 2.593], [9.652, 0.319, 3.346], [9.62, 9.217, 2.11], [5.996, 4.458, 5.559], [6.509, 10.918, 3.024], [2.327, 4.762, 5.265], [1.335, 10.882, 2.351], [1.446, 7.769, 9.362], [1.938, 2.582, 3.826], [4.325, 11.001, 10.242], [3.288, 1.33, 8.462], [6.529, 1.998, 6.231], [4.592, 3.469, 7.621], [0.727, 1.147, 5.67], [1.928, 3.424, 7.922], [10.834, 9.259, 4.391], [3.259, 2.061, 5.967], [8.111, 11.143, 7.071], [8.233, 0.269, 9.62], [6.352, 6.292, 8.918], [10.004, 6.719, 4.735], [5.732, 8.125, 6.986], [5.698, 0.403, 8.087], [1.595, 7.192, 0.832], [7.727, 5.738, 0.857], [5.587, 9.769, 0.869], [10.866, 2.213, 2.147], [8.199, 6.306, 7.03], [6.038, 10.706, 5.563], [7.622, 2.533, 10.877], [8.999, 4.314, 4.235], [1.198, 2.784, 10.573], [0.026, 4.657, 9.08], [5.854, 1.273, 1.119], [10.989, 8.282, 6.788], [6.101, 5.529, 2.951], [3.303, 8.797, 10.969], [3.867, 6.896, 5.093]], "Si": [[1.465, 3.874, 9.423], [10.044, 5.409, 3.76], [6.201, 5.502, 1.351], [5.469, 11.094, 1.812], [9.913, 4.157, 9.859], [7.594, 5.446, 8.198], [1.886, 4.228, 3.806], [8.989, 10.628, 8.379], [6.676, 9.878, 4.26], [6.104, 2.501, 0.147], [11.037, 7.85, 5.273], [6.016, 3.474, 6.785], [2.535, 7.675, 8.142], [6.621, 0.444, 6.759], [5.521, 7.678, 8.478], [2.138, 1.432, 4.988], [9.545, 9.911, 3.533], [9.313, 5.996, 0.758], [8.783, 1.525, 10.435], [2.454, 6.353, 5.586], [1.721, 8.327, 10.895], [4.666, 0.942, 9.205], [2.73, 10.551, 3.026], [9.46, 1.451, 2.097], [3.219, 2.616, 7.461], [4.72, 9.5, 10.724]]}}, "run_times": ["melt and quench on the learned potential PET-MAD-S 1.6 (with VASP's single points, to correct its pressure), 6 runs (100 to 102 atoms): 7,943 to 8,401 s each on 4 vCPUs (AMD EPYC).", "r²SCAN+rVV10 relaxation in VASP, 6 runs (100 to 102 atoms): 415 to 1,097 s each on 16 vCPUs (AMD EPYC, Intel Xeon).", "r²SCAN response to a field in VASP, 4 runs (100 to 102 atoms): 770 to 2,096 s each on 16 vCPUs (AMD EPYC, Intel Xeon).", "r²SCAN response to a field in VASP (again, by damped steps, as the Born charges had missed their sum rule), 2 runs (100 to 102 atoms): 2,697 to 2,838 s each on 16 vCPUs (AMD EPYC).", "r²SCAN+rVV10 force constants in VASP, 4 runs (100 to 102 atoms): 515 to 770 s each on 16 vCPUs (AMD EPYC).", "r²SCAN+rVV10 elastic constants in VASP, 6 runs (100 to 102 atoms): 848 to 1,138 s each on 16 vCPUs (AMD EPYC).", "HSE06 levels in VASP, 4 runs (100 to 102 atoms): 201 to 268 s each on 16 vCPUs (AMD EPYC, Intel Xeon).", "r²SCAN optical spectrum in VASP, 4 runs (100 to 102 atoms): 711 to 848 s each on 16 vCPUs (AMD EPYC)."]}